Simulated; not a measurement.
{"formula": "Ca6In5Sn", "space_group": "Cmmm", "property": "Mössbauer parameters", "of": {"nucleus": "119Sn"}, "method": {"name": "r²SCAN", "program": "dft", "known_error": "In our tests its isomer shifts missed 27 measured ones by 0.12 mm/s on average, and its splittings were typically a quarter off, and too large for tin(II)."}, "notes": ["The parameters are for atoms at rest. Velocities are for the γ ray of 23.87 keV. The splitting has the sign of eQVzz, for the excited level's tabulated quadrupole moment Q of −132 mb (Stone, IAEA, INDC(NDS)-0833, 2021).", "The isomer shift is against CaSnO₃ or SnO₂, from the density at the nucleus by a straight line that is fitted to the measured shifts of 27 sites. How well it ranks similar crystals hasn't been tested.", "Spin–orbit coupling is left out, which can move the gradients at and beside In and Sn. In our tests it moved some heavy elements' by next to nothing, and Bi's in Bi₂Se₃ by over half."], "values": {"sites": {"Sn": {"isomer_shift_mm_per_s": 2.11, "quadrupole_splitting_mm_per_s": -0.3, "Vzz_1e21_V_per_m2": 3.62, "asymmetry": 0.15, "Vzz_axis": "along c"}}}, "structure": {"cell": {"a": 5.446, "b": 16.396, "c": 7.591}, "sites": [["Ca", "4k", 0, 0, 0.2543], ["Ca", "8n", 0, 0.3359, 0.2496], ["In", "2b", 0.5, 0, 0], ["In", "4i", 0, 0.1681, 0], ["In", "4j", 0, 0.1747, 0.5], ["Sn", "2c", 0.5, 0, 0.5]], "relaxed_in": "r²SCAN", "starting_structure": "a calculated one from the Alexandria database"}, "ground_state": {"method": "r²SCAN", "program": "dft", "energy_above_hull_meV_per_atom": 36, "magnetic_order": "none"}, "notes_on_the_results": {"notes": ["At Sn, a coarser mesh of k-points changes the quadrupole splitting by 0.04 mm/s.", "By Löwdin's projections, Sn's valence shell holds 1.47 s and 3.11 p electrons, of which the p orbital along the axis of Vzz holds 1.00 electrons, and the two across it 1.05 each on average. These counts move charge from anions to cations, so they compare only between sites with like neighbours, and to about 0.03 electron. In our tests an imbalance of under 0.2 electron followed the gradient poorly. In a few test crystals an s electron was worth about +3.6 mm/s of shift, and a p electron −0.4."]}, "run_times": {"this_property": ["r²SCAN single point with electric field gradients, 2 runs (12 atoms): 10 s (270 k-points) and 15 s (560 k-points) on 16 vCPUs (AMD EPYC).", "r²SCAN single point (12 atoms, 270 k-points): 15 s on 16 vCPUs (AMD EPYC).", "Together these used 11 vCPU-minutes."]}}